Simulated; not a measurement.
{"material": "Nb₃Pb on AlGaN₂(000-1)", "family": "contacts to nitride semiconductors", "design": {"semiconductor": "AlGaN2", "face": "(000-1)", "contact": "Nb3Pb"}, "name": "Nb₃Pb on AlGaN₂(000-1)", "semiconductor": "AlGaN2", "semiconductor_face": "(000-1)", "contact": "Nb3Pb", "contact_structure": "relaxed from COD 1523834", "contact_space_group": "Pm-3n", "spin": "none, so any magnetic order is left out", "terminating_element": null, "segregated_element": null, "method": "Periodic cells of alternating semiconductor and contact, each with two interfaces and its own orientation of the contact, which takes the strain. The learned potential PET-MAD chose each cell's endings and arrangement. Our DFT code then relaxed all but the semiconductor's middle in r²SCAN (PAW, 480 eV). A barrier joins r²SCAN's Fermi level to the bulk's HSE06 band edges through the electrostatic potential in that middle, with spin–orbit coupling in the valence edge. It is the named face's, and the interface energy is the mean of that face's and the opposite one's. The interface energy is against the bulk semiconductor and the strained contact, whose strain energy is the learned potential's, at the chemical potentials given, which are in the middle of any range that is left free, and against the pure element for any added atoms. That with no reservoir has each cell at the potentials that favour it least, of those that the two crystals allow with the difference between the two mixed elements held as given. A relaxation has settled once its forces are under 0.12 eV/Å and the next step promises under 0.03 eV, or once they are under 0.35 eV/Å and two steps have gained under 0.03 eV.", "check_against_measurements": {"summary": "This method failed its comparison with measurements on such contacts. Against published electron barriers of 13 contacts on GaN and AlN, it was 1.16 eV off (root mean square), though studies of n-type and p-type layers differ by more than that among themselves. Within one study, the difference between two contacts was 1.00 eV off, which is worse than the 0.42 eV of predicting none. AlGaN₂, BN, most compounds and interface energies are unchecked. That comparison came before the search was made to favour stoichiometric faces, and a rerun of most of its cases was still worse than predicting none. The calculated gaps of GaN and AlN are 3.15 and 5.61 eV, against a measured 3.43 (Liu et al., MRS Proceedings) and 6.02 (Physical Review B 82, 075208, 2010). So these values are this method's, and aren't known to be a real contact's.", "properties": {}}, "notes": ["with one cell, the barrier is that of the arrangement found, and another search could give a different one", "across this face the ordered alloy is a stack of pure planes, and each face is tried with only three of its four endings, so which parent compound's layer the contact meets, and a surplus of up to a plane, needn't be a preference", "on this polar face the barrier is rough, as the potential's slope in the semiconductor's middle is followed in a straight line to the face", "every interface is clean and at 0 K; the search lets the outer 3 to 4 Å of each crystal mix, which for a reactive metal can take up most or all of the contact, as that may be only 11 Å thick", "the search is short and can miss the lowest arrangement, and the barriers have no image lowering or band bending", "the k-mesh is shifted to leave out the zone's centre, so states at a band's very edge aren't sampled; a negative barrier means that the Fermi level lies in the band, and its size is rough", "VASP supplied the band edges' small steps from the k-mesh to the true extrema, and the spin–orbit shift", "the two mixed elements' chemical potentials differ as the energies of formation of AlN and GaN do, or as nearly as the contact allows", "in choosing the cells, any more or less N than a stoichiometric face has was priced at whichever end of the semiconductor's range of chemical potentials favours it least", "AlGaN₂ is an ordered crystal, which stands for the alloy with equal parts", "the search could add or remove outer atoms, so the element that meets the contact needn't be the one that usually ends this face"], "caution": "Some of these results are doubtful; see the notes after them.", "electron_barrier_eV": 2.01, "hole_barrier_eV": 2.17, "hse06_band_gap_eV": 4.18, "interface_energy_J_per_m2": 0.11, "interface_energy_with_no_reservoir_J_per_m2": 0.82, "values_are": "means over the cells", "cells_without_a_result": 0, "barrier_standard_error_eV": 0.27, "barrier_standard_error_is": "from the 0.27 eV by which such a contact's cells usually scatter", "chemical_potentials_against_the_elements_eV": {"Al": -2.6, "Ga": -0.65, "N": -0.65, "Nb": 0.03, "Pb": 0.03}, "cells": [{"contact_face": "(210)", "contact_strains_percent": [5.1, 1.8], "area_angstrom2": 68.5, "formula": "Al32Ga32N73Nb37Pb10", "electron_barrier_eV": 2.01, "hole_barrier_eV": 2.17, "interface_energy_J_per_m2": 0.11, "rough_electron_barrier_at_the_opposite_face_eV": 1.12, "k_mesh": [6, 2, 1], "largest_force_eV_per_angstrom": 0.096, "relaxation_settled": true, "thickest_mixed_layer_angstrom": 1.3, "contact_atoms": 47, "contact_atoms_over_3.6_angstrom_from_the_semiconductors": 24, "structure_from_the_learned_potential": {"lattice_angstrom": [[4.718, 2.724, 0.0], [-6.291, 10.896, 0.0], [-0.99, -3.534, 35.402]], "species": ["Nb", "Pb", "Nb", "Nb", "Nb", "Nb", "Pb", "N", "Nb", "N", "Nb", "Nb", "Nb", "Nb", "Nb", "Nb", "N", "N", "N", "N", "N", "N", "Ga", "Ga", "Ga", "Ga", "Ga", "Ga", "N", "N", "N", "Ga", "N", "N", "Ga", "N", "N", "N", "Al", "Al", "Al", "Al", "Al", "Al", "Al", "Al", "N", "N", "N", "N", "N", "N", "N", "N", "Ga", "Ga", "Ga", "Ga", "Ga", "Ga", "Ga", "Ga", "N", "N", "N", "N", "N", "N", "N", "N", "Al", "Al", "Al", "Al", "Al", "Al", "Al", "Al", "N", "N", "N", "N", "N", "N", "N", "N", "Ga", "Ga", "Ga", "Ga", "Ga", "Ga", "Ga", "Ga", "N", "N", "N", "N", "N", "N", "N", "N", "Al", "Al", "Al", "Al", "Al", "Al", "Al", "Al", "N", "N", "N", "N", "N", "N", "N", "N", "Ga", "Ga", "Ga", "Ga", "Ga", "Ga", "Ga", "Ga", "N", "N", "N", "N", "N", "N", "N", "N", "Al", "Al", "Al", "Al", "Al", "Al", "Al", "Al", "N", "N", "N", "N", "N", "N", "N", "N", "Nb", "Nb", "Nb", "Nb", "Nb", "Pb", "N", "Nb", "Pb", "Nb", "Nb", "Pb", "Nb", "Nb", "Nb", "Nb", "Pb", "Nb", "Nb", "Pb", "Nb", "Nb", "Nb", "Nb", "Pb", "Nb", "Nb", "Pb", "Nb", "Nb", "Nb", "Nb", "Pb", "Nb"], "cartesian_positions_angstrom": [[1.89, 1.221, -13.539], [0.311, 3.875, -13.601], [-1.001, 6.707, -13.423], [-1.527, 10.086, -13.366], [-3.927, 8.934, -13.38], [3.348, 4.124, -12.779], [1.023, 8.733, -12.562], [2.959, 2.122, -11.927], [-1.319, 13.191, -11.476], [-0.9, 6.305, -11.302], [-1.442, 4.306, -11.188], [0.974, 5.52, -11.16], [1.103, 2.369, -11.075], [-3.162, 10.911, -11.058], [-1.56, 8.206, -10.928], [-0.002, 10.809, -10.622], [-4.925, 11.604, -9.99], [0.255, 3.867, -9.98], [-1.63, 11.746, -9.904], [-3.11, 9.031, -9.866], [1.958, 6.523, -9.821], [-0.23, 9.01, -9.787], [0.027, 3.661, -8.082], [-4.731, 11.748, -8.058], [1.61, 6.387, -7.978], [-1.596, 11.785, -7.971], [-3.148, 9.089, -7.936], [-0.013, 9.081, -7.898], [1.546, 2.691, -7.352], [-0.008, 10.903, -7.282], [0.043, 5.451, -7.316], [3.148, 3.626, -7.585], [-1.526, 2.755, -7.318], [-3.17, 10.901, -7.302], [-1.568, 6.366, -7.575], [-6.274, 10.873, -7.294], [1.558, 8.171, -7.259], [-1.586, 8.191, -7.229], [-0.004, 10.904, -5.378], [-3.152, 10.9, -5.393], [1.553, 8.166, -5.338], [-1.583, 8.201, -5.322], [3.164, 5.474, -5.376], [0.036, 5.433, -5.368], [0.025, -0.024, -5.365], [1.549, 2.693, -5.392], [-1.58, 11.796, -4.826], [-4.722, 11.8, -4.826], [0.0, 9.086, -4.813], [-3.158, 9.09, -4.818], [1.585, 6.351, -4.828], [-1.561, 6.348, -4.863], [3.139, 3.629, -4.898], [0.012, 3.63, -4.831], [-1.573, 11.804, -2.846], [-4.718, 11.804, -2.846], [0.0, 9.08, -2.846], [-3.145, 9.08, -2.846], [1.573, 6.356, -2.846], [-1.573, 6.356, -2.846], [3.145, 3.632, -2.846], [0.0, 3.632, -2.846], [0.0, 10.896, -2.178], [-3.145, 10.896, -2.178], [1.573, 8.172, -2.178], [-1.573, 8.172, -2.178], [3.145, 5.448, -2.178], [0.0, 5.448, -2.178], [0.0, 0.0, -2.178], [1.573, 2.724, -2.178], [0.0, 10.896, -0.286], [-3.145, 10.896, -0.286], [1.573, 8.172, -0.286], [-1.573, 8.172, -0.286], [3.145, 5.448, -0.286], [0.0, 5.448, -0.286], [0.0, 0.0, -0.286], [1.573, 2.724, -0.286], [-1.573, 11.804, 0.286], [-4.718, 11.804, 0.286], [0.0, 9.08, 0.286], [-3.145, 9.08, 0.286], [1.573, 6.356, 0.286], [-1.573, 6.356, 0.286], [3.145, 3.632, 0.286], [0.0, 3.632, 0.286], [-1.573, 11.804, 2.252], [-4.718, 11.804, 2.252], [0.0, 9.08, 2.252], [-3.145, 9.08, 2.252], [1.573, 6.356, 2.252], [-1.573, 6.356, 2.252], [3.145, 3.632, 2.252], [0.0, 3.632, 2.252], [0.0, 10.896, 2.919], [-3.145, 10.896, 2.919], [1.573, 8.172, 2.919], [-1.573, 8.172, 2.919], [3.145, 5.448, 2.919], [0.0, 5.448, 2.919], [0.0, 0.0, 2.919], [1.573, 2.724, 2.919], [0.004, 10.897, 4.812], [-3.145, 10.896, 4.802], [1.577, 8.169, 4.812], [-1.568, 8.173, 4.812], [3.142, 5.452, 4.808], [0.003, 5.45, 4.8], [-0.0, -0.001, 4.799], [1.571, 2.725, 4.809], [-1.577, 11.805, 5.386], [-4.721, 11.799, 5.384], [0.007, 9.077, 5.394], [-3.14, 9.084, 5.396], [1.565, 6.352, 5.41], [-1.563, 6.35, 5.397], [3.147, 3.634, 5.378], [-0.006, 3.641, 5.39], [3.151, 3.633, 7.321], [-1.591, 11.812, 7.336], [-1.544, 6.339, 7.348], [-0.011, 3.655, 7.338], [-4.731, 11.796, 7.333], [-3.136, 9.097, 7.352], [1.558, 6.346, 7.372], [0.018, 9.078, 7.348], [1.564, 2.733, 7.954], [-4.725, 8.188, 7.98], [-1.566, 8.154, 8.006], [-3.115, 5.445, 8.028], [-1.571, 2.722, 8.011], [4.705, 2.723, 8.028], [-3.159, 10.918, 8.053], [0.003, 5.437, 8.129], [1.539, 2.697, 9.801], [-4.712, 8.178, 9.838], [-1.513, 8.148, 9.872], [3.156, 5.418, 9.868], [-3.09, 5.478, 9.9], [4.705, 2.74, 9.915], [-3.206, 10.983, 9.947], [0.018, 5.392, 10.064], [0.043, 9.094, 10.334], [-3.113, 9.1, 10.402], [3.078, 3.61, 10.456], [1.483, 0.981, 10.513], [-1.555, 11.808, 10.525], [1.616, 6.376, 10.521], [0.003, 3.523, 10.57], [-1.529, 6.361, 10.654], [-2.963, 9.066, 12.422], [0.243, 2.17, 12.415], [2.581, 3.603, 12.513], [2.214, 6.416, 12.488], [-1.09, 11.935, 12.568], [0.183, 9.166, 12.674], [4.468, 2.888, 12.871], [-1.515, 6.708, 12.839], [-3.798, 11.437, 13.822], [0.108, 4.901, 14.177], [-1.784, 13.355, 14.944], [3.106, 5.191, 14.99], [-3.782, 8.393, 14.973], [1.449, 7.73, 14.835], [-1.486, 9.879, 15.031], [1.334, 2.758, 15.413], [-1.276, 6.987, 15.964], [-3.841, 11.464, 16.772], [0.718, 8.983, 17.18], [-0.846, 11.732, 17.281], [-1.218, 4.274, 17.27], [1.133, 5.617, 17.233], [3.9, 3.548, 17.314], [-2.54, 9.216, 17.749], [1.206, 2.762, 18.42], [-1.329, 7.14, 18.984], [3.187, 4.769, 19.527], [1.634, 7.434, 19.642], [-5.026, 10.815, 19.596], [-2.695, 12.134, 19.561], [0.119, 10.074, 19.596], [-0.094, 4.952, 19.983], [-2.61, 9.334, 20.726], [1.074, 2.792, 21.437]]}, "structure_relaxed_in_r2scan": {"lattice_angstrom": [[4.718, 2.724, 0.0], [-6.291, 10.896, 0.0], [-1.109, -3.364, 35.341]], "species": ["Nb", "Pb", "Nb", "Nb", "Nb", "Nb", "Pb", "N", "Nb", "N", "Nb", "Nb", "Nb", "Nb", "Nb", "Nb", "N", "N", "N", "N", "N", "N", "Ga", "Ga", "Ga", "Ga", "Ga", "Ga", "N", "N", "N", "Ga", "N", "N", "Ga", "N", "N", "N", "Al", "Al", "Al", "Al", "Al", "Al", "Al", "Al", "N", "N", "N", "N", "N", "N", "N", "N", "Ga", "Ga", "Ga", "Ga", "Ga", "Ga", "Ga", "Ga", "N", "N", "N", "N", "N", "N", "N", "N", "Al", "Al", "Al", "Al", "Al", "Al", "Al", "Al", "N", "N", "N", "N", "N", "N", "N", "N", "Ga", "Ga", "Ga", "Ga", "Ga", "Ga", "Ga", "Ga", "N", "N", "N", "N", "N", "N", "N", "N", "Al", "Al", "Al", "Al", "Al", "Al", "Al", "Al", "N", "N", "N", "N", "N", "N", "N", "N", "Ga", "Ga", "Ga", "Ga", "Ga", "Ga", "Ga", "Ga", "N", "N", "N", "N", "N", "N", "N", "N", "Al", "Al", "Al", "Al", "Al", "Al", "Al", "Al", "N", "N", "N", "N", "N", "N", "N", "N", "Nb", "Nb", "Nb", "Nb", "Nb", "Pb", "N", "Nb", "Pb", "Nb", "Nb", "Pb", "Nb", "Nb", "Nb", "Nb", "Pb", "Nb", "Nb", "Pb", "Nb", "Nb", "Nb", "Nb", "Pb", "Nb", "Nb", "Pb", "Nb", "Nb", "Nb", "Nb", "Pb", "Nb"], "cartesian_positions_angstrom": [[2.015, 1.16, -13.509], [0.355, 3.796, -13.568], [-0.864, 6.65, -13.387], [-1.417, 10.079, -13.354], [-3.777, 8.877, -13.406], [3.356, 4.026, -12.819], [1.121, 8.739, -12.509], [3.036, 2.046, -11.881], [-1.268, 13.117, -11.435], [-0.667, 6.279, -11.396], [-1.369, 4.392, -11.03], [1.163, 5.435, -11.185], [1.142, 2.332, -11.076], [-3.108, 10.791, -11.069], [-1.536, 8.027, -10.788], [0.018, 10.7, -10.569], [-4.923, 11.543, -9.977], [0.307, 3.807, -9.961], [-1.594, 11.664, -9.872], [-3.158, 9.017, -9.834], [1.965, 6.446, -9.78], [-0.248, 8.942, -9.719], [0.039, 3.695, -8.034], [-4.73, 11.734, -8.054], [1.586, 6.414, -7.93], [-1.592, 11.762, -7.949], [-3.135, 9.055, -7.896], [-0.016, 9.04, -7.818], [1.562, 2.68, -7.342], [-0.017, 10.896, -7.246], [0.007, 5.48, -7.326], [3.149, 3.644, -7.635], [-1.519, 2.757, -7.297], [-3.175, 10.892, -7.283], [-1.603, 6.409, -8.163], [-6.286, 10.867, -7.289], [1.605, 8.2, -7.255], [-1.597, 8.159, -7.202], [-0.003, 10.891, -5.365], [-3.154, 10.889, -5.389], [1.594, 8.187, -5.379], [-1.578, 8.158, -5.349], [3.155, 5.482, -5.376], [-0.003, 5.469, -5.425], [0.015, -0.022, -5.371], [1.547, 2.704, -5.396], [-1.584, 11.799, -4.806], [-4.726, 11.801, -4.812], [0.006, 9.077, -4.799], [-3.155, 9.084, -4.795], [1.578, 6.359, -4.818], [-1.559, 6.35, -4.787], [3.139, 3.63, -4.859], [0.01, 3.643, -4.822], [-1.573, 11.804, -2.846], [-4.718, 11.804, -2.846], [0.0, 9.08, -2.846], [-3.145, 9.08, -2.846], [1.573, 6.356, -2.846], [-1.573, 6.356, -2.846], [3.145, 3.632, -2.846], [0.0, 3.632, -2.846], [0.0, 10.896, -2.178], [-3.145, 10.896, -2.178], [1.573, 8.172, -2.178], [-1.573, 8.172, -2.178], [3.145, 5.448, -2.178], [0.0, 5.448, -2.178], [0.0, 0.0, -2.178], [1.573, 2.724, -2.178], [0.0, 10.896, -0.286], [-3.145, 10.896, -0.286], [1.573, 8.172, -0.286], [-1.573, 8.172, -0.286], [3.145, 5.448, -0.286], [0.0, 5.448, -0.286], [0.0, 0.0, -0.286], [1.573, 2.724, -0.286], [-1.573, 11.804, 0.286], [-4.718, 11.804, 0.286], [0.0, 9.08, 0.286], [-3.145, 9.08, 0.286], [1.573, 6.356, 0.286], [-1.573, 6.356, 0.286], [3.145, 3.632, 0.286], [0.0, 3.632, 0.286], [-1.573, 11.804, 2.252], [-4.718, 11.804, 2.252], [0.0, 9.08, 2.252], [-3.145, 9.08, 2.252], [1.573, 6.356, 2.252], [-1.573, 6.356, 2.252], [3.145, 3.632, 2.252], [0.0, 3.632, 2.252], [0.0, 10.896, 2.919], [-3.145, 10.896, 2.919], [1.573, 8.172, 2.919], [-1.573, 8.172, 2.919], [3.145, 5.448, 2.919], [0.0, 5.448, 2.919], [0.0, 0.0, 2.919], [1.573, 2.724, 2.919], [0.004, 10.893, 4.821], [-3.146, 10.893, 4.811], [1.574, 8.167, 4.823], [-1.568, 8.171, 4.822], [3.14, 5.453, 4.817], [0.0, 5.449, 4.811], [-0.001, -0.001, 4.807], [1.568, 2.725, 4.818], [-1.576, 11.804, 5.371], [-4.721, 11.8, 5.373], [0.006, 9.075, 5.392], [-3.14, 9.08, 5.386], [1.564, 6.351, 5.408], [-1.566, 6.348, 5.39], [3.146, 3.636, 5.367], [-0.008, 3.641, 5.386], [3.145, 3.636, 7.322], [-1.585, 11.804, 7.33], [-1.547, 6.334, 7.356], [-0.015, 3.657, 7.352], [-4.731, 11.795, 7.337], [-3.135, 9.083, 7.358], [1.554, 6.345, 7.388], [0.016, 9.071, 7.367], [1.564, 2.734, 7.934], [-4.726, 8.18, 7.968], [-1.565, 8.145, 7.996], [-3.114, 5.442, 8.022], [-1.573, 2.72, 8.005], [4.699, 2.718, 7.992], [-3.153, 10.907, 8.005], [-0.003, 5.437, 8.118], [1.544, 2.688, 9.801], [-4.717, 8.174, 9.854], [-1.524, 8.136, 9.89], [3.147, 5.421, 9.887], [-3.104, 5.476, 9.922], [4.704, 2.751, 9.896], [-3.199, 10.978, 9.912], [0.001, 5.402, 10.088], [0.027, 9.082, 10.309], [-3.113, 9.095, 10.352], [3.079, 3.606, 10.434], [1.502, 0.958, 10.422], [-1.566, 11.812, 10.484], [1.601, 6.379, 10.511], [0.015, 3.528, 10.542], [-1.555, 6.361, 10.673], [-3.035, 9.123, 12.378], [0.191, 2.32, 12.442], [2.63, 3.63, 12.5], [2.124, 6.403, 12.509], [-1.092, 12.039, 12.524], [0.177, 9.304, 12.662], [4.595, 3.03, 12.864], [-1.552, 6.842, 12.89], [-3.727, 11.506, 13.833], [0.09, 4.998, 14.194], [-1.751, 13.444, 14.923], [3.112, 5.266, 14.991], [-3.702, 8.572, 15.022], [1.525, 7.853, 14.787], [-1.41, 9.991, 15.069], [1.36, 2.829, 15.394], [-1.228, 7.093, 15.968], [-3.801, 11.598, 16.763], [0.726, 9.107, 17.13], [-0.818, 11.869, 17.296], [-1.199, 4.373, 17.245], [1.169, 5.738, 17.195], [3.919, 3.638, 17.293], [-2.517, 9.357, 17.681], [1.213, 2.894, 18.386], [-1.292, 7.277, 18.971], [3.21, 4.909, 19.504], [1.666, 7.573, 19.589], [-5.059, 10.974, 19.588], [-2.721, 12.27, 19.525], [0.122, 10.183, 19.552], [-0.056, 5.091, 19.989], [-2.621, 9.47, 20.686], [1.025, 2.944, 21.38]]}}], "notes_on_the_results": {"notes": ["in cell 1 the two interfaces together hold much more N than the semiconductor's formula gives, as the search could add and remove atoms; a real contact with less N to draw on could have another barrier", "the search could add or remove atoms at the chemical potentials given, as if from a reservoir, and the interface energy includes what that gained; had the two crystals been their only source, with pure elements left over or the alloy's proportions shifted, the same cells would give 0.82 J/m², or less if those elements reacted in turn"]}, "run_times": ["structure search with the learned potential PET-MAD (184 atoms): 610 s on 16 vCPUs (Intel Xeon).", "r²SCAN relaxation in our DFT code (184 atoms): 868 s on 16 vCPUs (Intel Xeon).", "r²SCAN single point in our DFT code (184 atoms): 1,499 s on 16 vCPUs (Intel Xeon)."]}